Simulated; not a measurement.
{"material": "monolayer GaS on Ti₂CCl₂", "family": "contacts to monolayer semiconductors", "design": {"channel": "GaS", "contact": "Ti2CCl2", "face": null}, "system": "monolayer GaS on Ti₂CCl₂", "channel": "GaS", "contact": "Ti₂CCl₂", "contact_structure": "chlorine-ended MXene", "contact_face": "(0001)", "method": "One unstrained sheet on a slab of the contact, relaxed in r²SCAN+rVV10 by our DFT code, with 0.1 eV of Gaussian smearing, from a structure that the learned potential PET-MAD had chosen and relaxed. The free sheet's HSE06 band edges, with spin–orbit shifts from r²SCAN in VASP, are placed by the electrostatic potential at the sheet's innermost atoms. The values are the cells' weighted mean.", "check_against_measurements": {"summary": "Against published spectra of 18 monolayers on clean conductors (such as those of Bruix et al.), hole barriers were 0.20 eV off (root mean square, and 0.64 at worst), and the change from one channel to another 0.13 eV off, while three monolayer transistors' electron barriers (Xing et al. and Liu et al.) were 0.16 to 0.63 eV under the calculated ones. The change from one contact to another is much less sure: in those spectra it was 0.23 eV off, no better than predicting no change (0.20), and in devices, mostly of thicker flakes that were calculated as one sheet, it was 0.34 eV off against 0.42, a gain that rests on one laboratory's series, with only 5 of 14 large calculated changes measured at half their size or more. One more measured contact gave no result, as its relaxation didn't settle. A later comparison, with one spectrum each of MoSSe, WSSe, PtTe₂, phosphorene, arsenene and PbI₂ (such as that of Sakano et al.), was worse: their hole barriers were 0.38 eV off (0.73 for phosphorene), and a change of channel 0.41 eV, against 0.73 for predicting none. Beyond those, only the dichalcogenides of Mo and W, PtSe₂, InSe and GaSe were compared. The other properties, the metallic compounds and most of the other contacts weren't.", "properties": {"electron barrier": {"bar": "missed, with an error of 0.23 eV in a change of contact in spectra, against 0.20 for predicting no change, though it met the bar in devices and, over all the spectra, for a change of channel", "least_change_taken_as_resolved": "0.45 eV"}, "hole barrier": {"bar": "missed, with an error of 0.23 eV in a change of contact in spectra, against 0.20 for predicting no change, though it met the bar in devices and, over all the spectra, for a change of channel", "least_change_taken_as_resolved": "0.45 eV"}}, "failed": {"a barrier's change between two contacts, against spectra": "an error in a change of 0.23 eV, against a bar of 0.40 and 0.20 for predicting no change, though it beat that against devices"}}, "limits": "This is an ideal, clean and static contact to an undoped sheet, unlike a metal that is evaporated straight onto one. The free sheet's edges are moved rigidly, which leaves out the contact's screening of the gap and the mixing of their states. Barriers read from transistors can be far lower. Only pure Fe, Co and Ni have spin, and no charge density wave is looked for, though a contact's free top layer can relax into one. The sheet can shift one thin slab's work function by up to about 0.3 eV.", "definitions": "The electron barrier is the sheet's conduction edge less the Fermi level, and the hole barrier the Fermi level less its valence edge. The spacing is between the two facing planes of atoms. The work of separation parts the two without letting either relax.", "free_sheet": {"structure": "GaSe type", "lattice_A": [3.576, 3.576], "ionisation_energy_eV": 6.808, "electron_affinity_eV": 3.534}, "values": {"electron_barrier_eV": 1.044, "hole_barrier_eV": 2.23, "work_function_of_slab_underside_eV": 4.54, "vacuum_level_change_on_adding_sheet_eV": 0.039, "rigid_work_of_separation_J_per_m2": 0.232, "spacing_between_outer_planes_A": 3.425}, "cells": [{"contact_thickness": "2 layers", "contact_strains": [-0.0191, -0.0191], "area_A2": 77.52, "weight": 1, "values": {"electron_barrier_eV": 1.044, "hole_barrier_eV": 2.23, "work_function_of_slab_underside_eV": 4.54, "vacuum_level_change_on_adding_sheet_eV": 0.039, "rigid_work_of_separation_J_per_m2": 0.232, "spacing_between_outer_planes_A": 3.425}, "largest_force_eV_per_A": 0.017, "structure_from_learned_potential": {"cell_A": [[-1.788, 9.291, 0.0], [-7.152, -6.194, 0.0], [0.0, 0.0, 36.411]], "symbols": ["Ga", "Ga", "S", "S", "Ga", "Ga", "S", "S", "Ga", "Ga", "S", "S", "Ga", "Ga", "S", "S", "Ga", "Ga", "S", "S", "Ga", "Ga", "S", "S", "Ga", "Ga", "S", "S", "Cl", "Cl", "Cl", "Cl", "Cl", "Cl", "Cl", "Cl", "Cl", "Ti", "Ti", "Ti", "Ti", "Ti", "Ti", "Ti", "Ti", "Ti", "C", "C", "C", "C", "C", "C", "C", "C", "C", "Ti", "Ti", "Ti", "Ti", "Ti", "Ti", "Ti", "Ti", "Ti", "Cl", "Cl", "Cl", "Cl", "Cl", "Cl", "Cl", "Cl", "Cl", "Cl", "Cl", "Cl", "Cl", "Cl", "Cl", "Cl", "Cl", "Cl", "Ti", "Ti", "Ti", "Ti", "Ti", "Ti", "Ti", "Ti", "Ti", "C", "C", "C", "C", "C", "C", "C", "C", "C", "Ti", "Ti", "Ti", "Ti", "Ti", "Ti", "Ti", "Ti", "Ti", "Cl", "Cl", "Cl", "Cl", "Cl", "Cl", "Cl", "Cl", "Cl"], "positions_A": [[-11.301, -1.03, 28.328], [-11.305, -1.033, 25.881], [-11.302, 1.039, 29.403], [-11.309, 1.038, 24.814], [-13.093, 2.072, 28.328], [-13.103, 2.071, 25.882], [-13.089, 4.137, 29.411], [-13.103, 4.133, 24.794], [-9.511, 2.071, 28.328], [-9.516, 2.076, 25.882], [-9.515, 4.137, 29.407], [-9.525, 4.138, 24.792], [-11.304, 5.167, 28.325], [-11.312, 5.167, 25.876], [-11.3, 7.232, 29.407], [-11.305, 7.233, 24.792], [-5.938, 2.07, 28.33], [-5.944, 2.07, 25.884], [-5.939, 4.136, 29.41], [-5.941, 4.13, 24.795], [-7.726, 5.164, 28.325], [-7.731, 5.163, 25.877], [-7.727, 7.231, 29.407], [-7.733, 7.226, 24.793], [-9.513, 8.264, 28.325], [-9.519, 8.265, 25.876], [-9.514, 10.328, 29.41], [-9.519, 10.334, 24.795], [-1.198, 6.185, 21.45], [-3.587, 4.13, 21.451], [-0.598, 3.096, 21.454], [-5.962, 2.064, 21.457], [-2.973, 1.032, 21.45], [0.0, -0.01, 21.45], [-5.36, -1.026, 21.45], [-4.175, 7.225, 21.428], [-6.563, 5.168, 21.451], [-2.383, 7.569, 19.764], [-4.772, 5.505, 19.763], [-1.791, 4.473, 19.77], [-7.153, 3.441, 19.77], [-4.174, 2.409, 19.77], [-1.191, 1.376, 19.77], [-6.557, 0.346, 19.77], [-3.577, -0.685, 19.763], [-5.962, -2.75, 19.77], [-2.981, 5.848, 18.643], [-5.365, 3.784, 18.644], [-2.384, 2.752, 18.647], [-7.747, 1.721, 18.644], [-4.769, 0.69, 18.644], [-1.786, -0.343, 18.643], [-7.154, -1.375, 18.647], [-4.174, -2.407, 18.643], [-6.555, -4.472, 18.647], [-1.193, 6.196, 17.517], [-3.577, 4.13, 17.517], [-0.597, 3.1, 17.519], [-5.961, 2.067, 17.518], [-2.98, 1.035, 17.517], [0.0, 0.003, 17.517], [-5.366, -1.029, 17.517], [-4.173, 7.228, 17.514], [-6.557, 5.164, 17.517], [-2.384, 7.57, 15.838], [-4.768, 5.506, 15.838], [-1.788, 4.473, 15.838], [-7.152, 3.441, 15.838], [-4.172, 2.409, 15.838], [-1.192, 1.376, 15.838], [-6.556, 0.344, 15.838], [-3.576, -0.688, 15.838], [-5.96, -2.753, 15.838], [-1.192, 6.194, 12.618], [-3.576, 4.129, 12.618], [-0.596, 3.097, 12.618], [-5.96, 2.065, 12.618], [-2.98, 1.032, 12.618], [0.0, 0.0, 12.618], [-5.364, -1.032, 12.618], [-4.172, 7.226, 12.618], [-6.556, 5.161, 12.618], [-2.384, 7.57, 10.935], [-4.768, 5.506, 10.935], [-1.788, 4.473, 10.935], [-7.152, 3.441, 10.935], [-4.172, 2.409, 10.935], [-1.192, 1.376, 10.935], [-6.556, 0.344, 10.935], [-3.576, -0.688, 10.935], [-5.96, -2.753, 10.935], [-2.98, 5.85, 9.81], [-5.364, 3.785, 9.81], [-2.384, 2.753, 9.81], [-7.748, 1.72, 9.81], [-4.768, 0.688, 9.81], [-1.788, -0.344, 9.81], [-7.152, -1.376, 9.81], [-4.172, -2.409, 9.81], [-6.556, -4.473, 9.81], [-1.192, 6.194, 8.682], [-3.576, 4.129, 8.682], [-0.596, 3.097, 8.682], [-5.96, 2.065, 8.682], [-2.98, 1.032, 8.682], [0.0, 0.0, 8.682], [-5.364, -1.032, 8.682], [-4.172, 7.226, 8.682], [-6.556, 5.161, 8.682], [-2.384, 7.57, 7.0], [-4.768, 5.506, 7.0], [-1.788, 4.473, 7.0], [-7.152, 3.441, 7.0], [-4.172, 2.409, 7.0], [-1.192, 1.376, 7.0], [-6.556, 0.344, 7.0], [-3.576, -0.688, 7.0], [-5.96, -2.753, 7.0]]}, "structure_after_dft": {"cell_A": [[-1.788, 9.291, 0.0], [-7.152, -6.194, 0.0], [0.0, 0.0, 36.411]], "symbols": ["Ga", "Ga", "S", "S", "Ga", "Ga", "S", "S", "Ga", "Ga", "S", "S", "Ga", "Ga", "S", "S", "Ga", "Ga", "S", "S", "Ga", "Ga", "S", "S", "Ga", "Ga", "S", "S", "Cl", "Cl", "Cl", "Cl", "Cl", "Cl", "Cl", "Cl", "Cl", "Ti", "Ti", "Ti", "Ti", "Ti", "Ti", "Ti", "Ti", "Ti", "C", "C", "C", "C", "C", "C", "C", "C", "C", "Ti", "Ti", "Ti", "Ti", "Ti", "Ti", "Ti", "Ti", "Ti", "Cl", "Cl", "Cl", "Cl", "Cl", "Cl", "Cl", "Cl", "Cl", "Cl", "Cl", "Cl", "Cl", "Cl", "Cl", "Cl", "Cl", "Cl", "Ti", "Ti", "Ti", "Ti", "Ti", "Ti", "Ti", "Ti", "Ti", "C", "C", "C", "C", "C", "C", "C", "C", "C", "Ti", "Ti", "Ti", "Ti", "Ti", "Ti", "Ti", "Ti", "Ti", "Cl", "Cl", "Cl", "Cl", "Cl", "Cl", "Cl", "Cl", "Cl"], "positions_A": [[-11.296, -1.023, 28.321], [-11.293, -1.025, 25.884], [-11.296, 1.046, 29.389], [-11.294, 1.046, 24.825], [-13.086, 2.08, 28.321], [-13.088, 2.08, 25.884], [-13.082, 4.144, 29.397], [-13.087, 4.143, 24.805], [-9.504, 2.08, 28.322], [-9.501, 2.083, 25.884], [-9.508, 4.145, 29.393], [-9.51, 4.146, 24.803], [-11.296, 5.176, 28.317], [-11.297, 5.176, 25.878], [-11.293, 7.239, 29.394], [-11.291, 7.242, 24.802], [-5.932, 2.078, 28.323], [-5.931, 2.078, 25.886], [-5.932, 4.143, 29.397], [-5.928, 4.139, 24.805], [-7.719, 5.174, 28.318], [-7.718, 5.172, 25.879], [-7.721, 7.239, 29.394], [-7.719, 7.236, 24.804], [-9.507, 8.273, 28.317], [-9.505, 8.275, 25.878], [-9.507, 10.335, 29.397], [-9.504, 10.341, 24.803], [-1.196, 6.188, 21.383], [-3.582, 4.129, 21.383], [-0.596, 3.097, 21.39], [-5.96, 2.065, 21.39], [-2.973, 1.032, 21.382], [0.003, -0.006, 21.382], [-5.36, -1.027, 21.382], [-4.172, 7.226, 21.365], [-6.559, 5.167, 21.382], [-2.383, 7.569, 19.688], [-4.769, 5.505, 19.688], [-1.789, 4.472, 19.693], [-7.151, 3.441, 19.693], [-4.172, 2.408, 19.693], [-1.191, 1.376, 19.692], [-6.556, 0.345, 19.693], [-3.576, -0.687, 19.688], [-5.96, -2.752, 19.692], [-2.98, 5.848, 18.591], [-5.364, 3.784, 18.592], [-2.384, 2.752, 18.593], [-7.747, 1.721, 18.592], [-4.769, 0.689, 18.592], [-1.787, -0.344, 18.59], [-7.153, -1.376, 18.593], [-4.173, -2.408, 18.59], [-6.555, -4.473, 18.593], [-1.192, 6.193, 17.494], [-3.576, 4.128, 17.494], [-0.596, 3.097, 17.495], [-5.96, 2.064, 17.494], [-2.98, 1.032, 17.493], [0.001, 0.0, 17.493], [-5.365, -1.032, 17.493], [-4.172, 7.226, 17.492], [-6.556, 5.161, 17.493], [-2.384, 7.57, 15.802], [-4.768, 5.506, 15.802], [-1.788, 4.473, 15.802], [-7.152, 3.441, 15.802], [-4.172, 2.409, 15.802], [-1.192, 1.376, 15.802], [-6.556, 0.344, 15.802], [-3.576, -0.688, 15.802], [-5.96, -2.753, 15.802], [-1.192, 6.194, 12.652], [-3.576, 4.129, 12.652], [-0.596, 3.097, 12.652], [-5.96, 2.065, 12.652], [-2.98, 1.032, 12.652], [0.0, 0.0, 12.652], [-5.364, -1.032, 12.652], [-4.172, 7.226, 12.652], [-6.556, 5.161, 12.652], [-2.384, 7.57, 10.96], [-4.768, 5.506, 10.96], [-1.788, 4.473, 10.96], [-7.152, 3.441, 10.96], [-4.172, 2.409, 10.96], [-1.192, 1.376, 10.96], [-6.556, 0.344, 10.96], [-3.576, -0.688, 10.96], [-5.96, -2.753, 10.96], [-2.98, 5.85, 9.861], [-5.364, 3.785, 9.861], [-2.384, 2.753, 9.861], [-7.748, 1.72, 9.861], [-4.768, 0.688, 9.861], [-1.788, -0.344, 9.861], [-7.152, -1.376, 9.861], [-4.172, -2.409, 9.861], [-6.556, -4.473, 9.861], [-1.192, 6.194, 8.763], [-3.576, 4.129, 8.763], [-0.596, 3.097, 8.763], [-5.96, 2.065, 8.763], [-2.98, 1.032, 8.763], [0.0, 0.0, 8.763], [-5.364, -1.032, 8.763], [-4.172, 7.226, 8.763], [-6.556, 5.161, 8.763], [-2.384, 7.57, 7.071], [-4.768, 5.506, 7.071], [-1.788, 4.473, 7.071], [-7.152, 3.441, 7.071], [-4.172, 2.409, 7.071], [-1.192, 1.376, 7.071], [-6.556, 0.344, 7.071], [-3.576, -0.688, 7.071], [-5.96, -2.753, 7.071]]}}], "run_times": ["starting structure from the learned potential PET-MAD (118 atoms): 51 s on 16 vCPUs (AMD EPYC).", "r²SCAN+rVV10 relaxation in our DFT code (118 atoms): 230 s on 60 vCPUs (AMD EPYC).", "r²SCAN+rVV10 single point in our DFT code (118 atoms): 169 s on 60 vCPUs (AMD EPYC).", "r²SCAN+rVV10 single points on the whole and its two parts in our DFT code (118 atoms): 107 s on 60 vCPUs (AMD EPYC)."]}